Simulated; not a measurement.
{"title": "First ligand exchange, on α-cristobalite SiO₂(101) with 4.9 single silanols per nm²: Cu(acac)₂ binds at O–H and loses acac as Hacac", "sort": "first ligand exchange", "process": "Steps of this sort occur in a precursor's half-cycle of atomic layer deposition. These molecules and this surface are one of many combinations that were calculated for comparison, and need not be a working process.", "equation": "O–H* + Cu(acac)₂ → O–Cu(acac)* + Hacac", "notation": "A star marks what is bound to the surface. acac is acetylacetonato.", "surface": "α-cristobalite SiO₂(101) with 4.9 single silanols per nm²", "molecules": ["Cu(acac)₂, bis(acetylacetonato)copper", "Hacac, acetylacetone (enol)"], "series": [{"series": "on several surfaces: Cu(acac)₂ binds at X–H and loses acac as Hacac", "what_changes": "the surface", "here": "α-cristobalite SiO₂(101) with 4.9 single silanols per nm²"}, {"series": "on α-cristobalite SiO₂(101) with 4.9 single silanols per nm²: M(acac)₂ binds at O–H and loses acac as Hacac", "what_changes": "the central atom M", "here": "Cu"}, {"series": "on α-cristobalite SiO₂(101) with 4.9 single silanols per nm²: CuL₂ binds at O–H and loses L as HL", "what_changes": "the ligand L", "here": "acac"}], "method": {"slab": "The slab was cut from the bulk crystal, with two sheets of tetrahedra. Its lowest layers are held at the bulk's places, and their cut bonds are capped with H. Its top was annealed with the learned potential PET-MAD-S 1.6, and r²SCAN+rVV10 then chose among several forms. The cell has r²SCAN+rVV10's own lattice constants. For this record DFT relaxed all but the 40 held atoms of the slab's 112 (Si₃₂H₁₆O₆₄), in a periodic cell of 12.86 by 12.86 Å at 99° (1.63 nm²) that is 27.5 Å high.", "dft": "Plane-wave PAW DFT in our DFT code, with a cutoff of 540 eV (around which the plane waves fade out), the Γ point alone, Gaussian smearing of 0.01 eV and a dipole correction. Each gas is one molecule in a box, at the same cutoff. Structures were converged on r²SCAN+rVV10's own forces, to 0.03 eV/Å unless a doubt says otherwise, by our optimiser, in which a learned potential only chooses the next point. Each energy is then a single point with a search for lower electronic states, magnetic ones included. The values in HSE06-D3(BJ), rev-vdW-DF2, RPBE and ωB97M-V are such single points on r²SCAN+rVV10's structures, and not those methods' own minima or saddles. RPBE has no dispersion term, so can put a state that dispersion binds, as it does a large adsorbed molecule, far too high.", "search": "Paths were searched with the potential PET-MAD (PET-MAD-S 1.6, learned from r²SCAN without spin), with D3(BJ) added. From 16 choices of reacting atoms it relaxed 217 poses with the bonds half made, tried to climb from 33 of them to saddles, and drove the bonds from 20 other starts, and found 17 paths, repeats included. The choices were of these sorts: at an OH bonded to one Si, with that group's own hydrogen; at an OH bonded to one Si, with the proton of a neighbour, an OH bonded to one Si; at an OH bonded to one Si, with that group's own hydrogen, from a start that also touches an OH bonded to one Si. A second learned potential made 181 further searches for saddles and relaxed 200 poses of the adsorbed gas. The path that is given began as the second potential's proposal. 7 of the lowest paths were then tried in DFT. The record gives one that runs downhill from the gas if there is one, and otherwise the lowest, preferring those without side reactions. Each saddle has a negative curvature in DFT, and was followed down on both sides. A lower path, or another reaction altogether, may exist. Any barrier between the gas and the path's start wasn't searched for in DFT.", "zero_point_terms": "They are harmonic, from the vibrations of 13 atoms at and around the reacting bonds, with all the others held. Each is for r²SCAN+rVV10's own states, and needn't suit a method whose value is between others. None is given for a value whose free molecule isn't wholly among those atoms.", "warnings": "The optimiser's points go through the program's interface for dynamics, which can warn of a trajectory's energy whenever the search jumps to an unrelated structure. A real change of electronic state at a given structure shows against its single point, and is then listed as a doubt."}, "known_errors": ["This sort of step missed our check against measurements. Against 4 measured apparent activation energies, of silanes with silica's OH and of water with Al–CH₃, with zero-point terms added, r²SCAN+rVV10 was off by 0.27 eV on average (31% of their mean size), and too low in 2. On the same structures the error was 0.26 eV (30%) in HSE06-D3(BJ), 0.28 eV (33%) in rev-vdW-DF2, 0.48 eV (56%) in RPBE. Of 5 differences over 0.3 eV between those cases, r²SCAN+rVV10 had the right sign in 3, and was off by 0.45 eV (55%) on average. One reference was measured in supercritical CO₂, and one is our slope through two measured rates. No barrier of a metal precursor, or on a nitride, was checked. As a rough test of energies, one molecule's ligand exchanges in r²SCAN+rVV10 released this share of a whole cycle's measured heat, which includes the film's condensation: 72% for Al₂O₃.", "In 97 random steps of this kind, searched with one potential, a second search with twice the tries found a path more than 0.1 eV lower, or one with no barrier, in 16, where barriers averaged 0.9 eV. Three slower ones hadn't ended, and neither search can find a mechanism that wasn't among its routes.", "On our structures, mostly of non-metals, VASP's single points repeated 133 of r²SCAN+rVV10's barriers to 0.008 eV on average (1% of their mean size), and 159 reaction energies to 0.012 eV (1%). A finer k-mesh moved such values by under 0.01 eV on average (under 1%), and by 0.17 eV at most.", "Energies are electronic ones, extrapolated to no smearing, with no zero-point, thermal or entropy terms and no spin–orbit coupling. They hold for this slab and coverage, and the slab's size wasn't varied for this case."], "reacting_bonds": {"site_and_mechanism": "at an OH bonded to one Si, with that group's own hydrogen, from a start that also touches an OH bonded to one Si", "bonds_to_form": ["H102–O130", "Cu113–O98"], "bonds_to_break": ["O98–H102"], "pairs_that_the_search_drew_together": ["Cu113–O105"], "bonds_free_to_break_or_stay": ["Cu113–O130", "Cu113–O134"]}, "outcome": "One saddle was found on the path. The path's largest rise is from the adsorbed complex to the products apart.", "values": [{"quantity": "barrier", "definition": "The energy of the saddle less that of the adsorbed complex. The path itself starts 0.19 eV above the latter, and no barrier between those two was calculated.", "eV": {"r²SCAN+rVV10": 0.58, "HSE06-D3(BJ)": 0.61, "rev-vdW-DF2": 0.65, "RPBE": 0.61, "ωB97M-V": 0.57}, "agreement": "The slab's 4 methods with dispersion span 0.08 eV, or 14% of r²SCAN+rVV10's value.", "zero_point_term_to_add_eV": {"r²SCAN+rVV10": -0.05}}, {"quantity": "saddle's energy from the gas", "definition": "The energy of the saddle less that of the reactants apart. It's negative where the saddle lies below the gas's level.", "eV": {"r²SCAN+rVV10": -1.04, "HSE06-D3(BJ)": -1.12, "rev-vdW-DF2": -0.8, "RPBE": 0.7, "ωB97M-V": -1.06}, "agreement": "The slab's 4 methods with dispersion agree on the sign, and span 0.32 eV, or 31% of r²SCAN+rVV10's value. RPBE, without dispersion, has the opposite sign to r²SCAN+rVV10."}, {"quantity": "reverse barrier", "definition": "The energy of the saddle less that of the path's end.", "eV": {"r²SCAN+rVV10": 0.07, "HSE06-D3(BJ)": 0.05, "rev-vdW-DF2": 0.09, "RPBE": 0.01, "ωB97M-V": 0.05}, "agreement": "The slab's 4 methods with dispersion span 0.04 eV.", "zero_point_term_to_add_eV": {"r²SCAN+rVV10": -0.02}}, {"quantity": "largest rise", "definition": "Each method's own largest rise from one state to a later one, between the reactants and the products, among the states that it calculated. In r²SCAN+rVV10 it's from the adsorbed complex to the products apart.", "eV": {"r²SCAN+rVV10": 1.78, "HSE06-D3(BJ)": 1.74, "rev-vdW-DF2": 1.58, "RPBE": 0.7, "ωB97M-V": 1.73}, "agreement": "The slab's 4 methods with dispersion span 0.20 eV, or 11% of r²SCAN+rVV10's value."}, {"quantity": "adsorption energy", "definition": "The energy of the adsorbed complex less that of the reactants apart. It's negative where the gas binds, before it reacts. Places near the reacting sites were searched, and DFT also began from the lowest pose of a separate search over the whole face.", "eV": {"r²SCAN+rVV10": -1.62, "HSE06-D3(BJ)": -1.73, "rev-vdW-DF2": -1.45, "RPBE": 0.09, "ωB97M-V": -1.63}, "agreement": "The slab's 4 methods with dispersion agree on the sign, and span 0.28 eV, or 17% of r²SCAN+rVV10's value. RPBE, without dispersion, has the opposite sign to r²SCAN+rVV10."}, {"quantity": "reaction energy", "definition": "The energy of the products apart less that of the reactants apart. It's negative where the step releases energy. The surface after was relaxed from this path's end, and may not be in its lowest form.", "eV": {"r²SCAN+rVV10": 0.17, "HSE06-D3(BJ)": 0.01, "rev-vdW-DF2": 0.13, "RPBE": 0.6, "ωB97M-V": 0.11}, "agreement": "The slab's 4 methods with dispersion agree on the sign, and span 0.16 eV, or 94% of r²SCAN+rVV10's value. RPBE, without dispersion, has the same sign as r²SCAN+rVV10."}, {"quantity": "reaction energy to the lowest product found", "definition": "The same equation's energy, to the lowest product of a separate search over sites and conformers, which a learned potential proposed and DFT relaxed. No path to that product was calculated. This case's series take this value. Its route or site, before it relaxed: at an OH bonded to one Si, with that group's own hydrogen, from a start that also touches an OH bonded to one Si. In it O98 is bonded to Si74 and Cu113; O105 is bonded to H109 and Si81; Cu113 is bonded to O98, O120 and O116.", "eV": {"r²SCAN+rVV10": 0.11, "HSE06-D3(BJ)": -0.04, "rev-vdW-DF2": 0.06, "RPBE": 0.57, "ωB97M-V": 0.05}, "agreement": "The slab's 4 methods with dispersion disagree on the sign, and span 0.15 eV, or 136% of r²SCAN+rVV10's value. RPBE, without dispersion, has the same sign as r²SCAN+rVV10."}, {"quantity": "reaction energy before anything leaves", "definition": "The energy of the path's end less that of the reactants apart.", "eV": {"r²SCAN+rVV10": -1.11, "HSE06-D3(BJ)": -1.18, "rev-vdW-DF2": -0.89, "RPBE": 0.69, "ωB97M-V": -1.11}, "agreement": "The slab's 4 methods with dispersion agree on the sign, and span 0.29 eV, or 26% of r²SCAN+rVV10's value. RPBE, without dispersion, has the opposite sign to r²SCAN+rVV10."}, {"quantity": "desorption energy of what leaves", "definition": "The energy of the products apart less that of the path's end. It includes the surface's relaxation afterwards, and no barrier to it was searched for.", "eV": {"r²SCAN+rVV10": 1.27, "HSE06-D3(BJ)": 1.19, "rev-vdW-DF2": 1.02, "RPBE": -0.1, "ωB97M-V": 1.22}, "agreement": "The slab's 4 methods with dispersion agree on the sign, and span 0.25 eV, or 20% of r²SCAN+rVV10's value. RPBE, without dispersion, has the opposite sign to r²SCAN+rVV10."}], "notes": ["No rate is given, since the barrier or the vibrations that were calculated don't support one."], "states": {"about": "All of these are r²SCAN+rVV10's, unless a key names another method. An atom's number is its place in the cell, and a bonded neighbour is any atom within about 1.3 times the sum of the covalent radii, which at a saddle can be a mere contact. Energies count from the surface before the step, with any arriving gas far away. An imaginary wavenumber is from DFT's curvature along a direction that the optimiser's model gave, so its size is a lower limit. Stiff vibrations are the harmonic ones above 1300 cm⁻¹, of the atoms around the reacting bonds alone. Atoms' moments are Hirshfeld's. A slab's gap and edges are those of the whole thin slab at its k-points, surface states and underside included, so they aren't the material's own. Where a molecule has no bound empty level, its LUMO is a state of its box. The dipole is the whole cell's, and is positive where its positive end is on top.", "in_order": [{"state": "the surface before the step", "is": "a minimum", "lengths_Å": {"O98–H102": 0.97}, "stiff_vibrations_per_cm": [3731, 3802], "bonded_neighbours_Å": {"O98": "H102 0.97, Si74 1.63", "H102": "O98 0.97", "O105": "H109 0.96, Si81 1.63"}, "bader_charges_e": {"O98": -1.46, "H102": 0.62, "O105": -1.45}, "gap_eV": {"r²SCAN+rVV10": 6.72, "HSE06-D3(BJ)": 7.77}, "band_edges_from_the_vacuum_eV": {"r²SCAN+rVV10": {"highest_filled": -8.31, "lowest_empty": -1.59}, "HSE06-D3(BJ)": {"highest_filled": -9.17, "lowest_empty": -1.4}}, "dipole_e_Å": -0.08}, {"state": "the arriving gas", "is": "a molecule of CuC₁₀H₁₄O₄", "lengths_Å": {"Cu113–O130": 1.91, "Cu113–O134": 1.91}, "stiff_vibrations_per_cm": [1430, 1560], "bonded_neighbours_Å": {"Cu113": "O120 1.91, O130 1.91, O134 1.91, O116 1.91", "O130": "C129 1.27, Cu113 1.91", "O134": "C132 1.27, Cu113 1.91"}, "bader_charges_e": {"Cu113": 1.21, "O130": -1.18, "O134": -1.18}, "moments_muB": {"molecule": 1.0, "Cu113": 0.62}, "homo_lumo_gap_eV": {"r²SCAN+rVV10": 1.88, "HSE06-D3(BJ)": 4.15}}, {"state": "the adsorbed complex", "is": "a minimum off the path, the lowest that was found with the gas whole, which may lie at another site", "energy_eV": -1.62, "lengths_Å": {"Cu113–O130": 1.9, "Cu113–O134": 1.89, "O116–H102": 1.72, "O120–H111": 1.75}, "stiff_vibrations_per_cm": [1429, 1545, 3342, 3806], "bonded_neighbours_Å": {"H102": "O98 0.98", "H111": "O107 0.98", "Cu113": "O134 1.89, O130 1.90, O116 1.91, O120 1.92", "O116": "C115 1.29, Cu113 1.91", "O120": "C118 1.28, Cu113 1.92", "O130": "C129 1.27, Cu113 1.90", "O134": "C132 1.27, Cu113 1.89"}, "bader_charges_e": {"H102": 0.65, "H111": 0.66, "Cu113": 1.22, "O116": -1.21, "O120": -1.2, "O130": -1.19, "O134": -1.18, "sum over the atoms from the gas": 0.1}, "moments_muB": {"cell": 1.0, "Cu113": 0.63}, "gap_eV": {"r²SCAN+rVV10": 1.88, "HSE06-D3(BJ)": 4.05}, "dipole_e_Å": 0.58}, {"state": "the path's start", "is": "a minimum", "energy_eV": -1.43, "lengths_Å": {"H102–O130": 1.75, "Cu113–O98": 3.53, "O98–H102": 0.98, "Cu113–O105": 3.1, "Cu113–O130": 1.92, "Cu113–O134": 1.93}, "stiff_vibrations_per_cm": [1382, 1525, 3420, 3773], "bonded_neighbours_Å": {"O98": "H102 0.98, Si74 1.62", "H102": "O98 0.98", "O105": "H109 0.96, Si81 1.62", "Cu113": "O116 1.89, O120 1.89, O130 1.92, O134 1.93", "O130": "C129 1.28, Cu113 1.92", "O134": "C132 1.28, Cu113 1.93"}, "bader_charges_e": {"O98": -1.5, "H102": 0.65, "O105": -1.46, "Cu113": 1.21, "O130": -1.21, "O134": -1.21, "sum over the atoms from the gas": 0.07}, "moments_muB": {"cell": 1.0, "Cu113": 0.62}, "gap_eV": {"r²SCAN+rVV10": 1.89, "HSE06-D3(BJ)": 3.97}, "dipole_e_Å": 0.36}, {"state": "the saddle", "is": "a saddle", "energy_eV": -1.04, "lengths_Å": {"H102–O130": 1.43, "Cu113–O98": 2.06, "O98–H102": 1.04, "Cu113–O105": 2.51, "Cu113–O130": 2.55, "Cu113–O134": 1.95}, "angles_deg": {"O98–H102–O130": 159, "Cu113–O130–H102": 57, "H102–O98–Cu113": 80, "O130–Cu113–O98": 63, "O134–Cu113–O98": 90}, "imaginary_wavenumber_per_cm": 52, "stiff_vibrations_per_cm": [1395, 1542, 2431, 3748], "bonded_neighbours_Å": {"O98": "H102 1.04, Si74 1.63, Cu113 2.06", "H102": "O98 1.04", "O105": "H109 0.97, Si81 1.63", "Cu113": "O120 1.90, O116 1.92, O134 1.95, O98 2.06", "O130": "C129 1.27", "O134": "C132 1.29, Cu113 1.95"}, "bader_charges_e": {"O98": -1.48, "H102": 0.66, "O105": -1.45, "Cu113": 1.27, "O130": -1.25, "O134": -1.22}, "moments_muB": {"cell": 1.0, "Cu113": 0.66}, "gap_eV": {"r²SCAN+rVV10": 1.91, "HSE06-D3(BJ)": 3.6}, "dipole_e_Å": 0.42}, {"state": "the path's end", "is": "a minimum", "energy_eV": -1.11, "lengths_Å": {"H102–O130": 1.06, "Cu113–O98": 1.92, "O98–H102": 1.39, "Cu113–O105": 2.47, "Cu113–O130": 3.05, "Cu113–O134": 1.99}, "stiff_vibrations_per_cm": [1343, 1439, 1541, 2089, 3750], "bonded_neighbours_Å": {"O98": "Si74 1.60, Cu113 1.92", "H102": "O130 1.06", "O105": "H109 0.97, Si81 1.64", "Cu113": "O120 1.89, O98 1.92, O116 1.94, O134 1.99", "O130": "H102 1.06, C129 1.29", "O134": "C132 1.27, Cu113 1.99"}, "bader_charges_e": {"O98": -1.5, "H102": 0.66, "O105": -1.45, "Cu113": 1.26, "O130": -1.23, "O134": -1.22}, "moments_muB": {"cell": 1.0, "Cu113": 0.66}, "gap_eV": {"r²SCAN+rVV10": 1.98, "HSE06-D3(BJ)": 3.95}, "dipole_e_Å": 0.66}, {"state": "the surface after the step", "is": "a minimum", "lengths_Å": {"Cu113–O98": 1.79, "Cu113–O105": 2.51}, "stiff_vibrations_per_cm": [3738], "bonded_neighbours_Å": {"O98": "Si74 1.59, Cu113 1.79", "O105": "H109 0.97, Si81 1.64", "Cu113": "O98 1.79, O120 1.85, O116 1.89"}, "bader_charges_e": {"O98": -1.48, "O105": -1.45, "Cu113": 1.21}, "moments_muB": {"cell": 1.0, "Cu113": 0.65, "O116": 0.11}, "gap_eV": {"r²SCAN+rVV10": 1.72, "HSE06-D3(BJ)": 3.41}, "band_edges_from_the_vacuum_eV": {"r²SCAN+rVV10": {"highest_filled": -6.01, "lowest_empty": -4.29}, "HSE06-D3(BJ)": {"highest_filled": -6.72, "lowest_empty": -3.31}}, "dipole_e_Å": 0.7}, {"state": "the leaving gas", "is": "a molecule of C₅H₈O₂", "lengths_Å": {"H102–O130": 1.03}, "stiff_vibrations_per_cm": [1336, 1554, 1633, 2609], "bonded_neighbours_Å": {"H102": "O130 1.03", "O130": "H102 1.03, C129 1.31", "O134": "C132 1.25"}, "bader_charges_e": {"H102": 0.64, "O130": -1.2, "O134": -1.2}, "homo_lumo_gap_eV": {"r²SCAN+rVV10": 4.08, "HSE06-D3(BJ)": 4.96}}]}, "structures": {"about": "Positions in Å of the reacting groups and the atoms that hold them, with the vacuum along +z. The slab is periodic in its plane, so two bonded atoms may be printed a cell apart. The minima and saddles are r²SCAN+rVV10's.", "the path's start": "Si74 1.18 10.65 12.38; Si81 5.06 12.23 12.74; O98 1.24 11.47 13.77; H102 1.18 10.97 14.61; O105 4.84 11.47 14.16; H109 5.25 10.61 14.27; Cu113 3.19 9.84 16.21; C114 3.32 13.91 17.12; C115 3.78 12.48 16.99; O116 2.89 11.66 16.61; C117 5.12 12.16 17.26; C118 5.68 10.91 17.02; C119 7.15 10.69 17.21; O120 5.05 9.88 16.59; H121 3.17 14.31 16.12; H122 2.36 13.94 17.64; H123 4.05 14.53 17.64; H124 5.77 12.95 17.60; H125 7.64 11.56 17.64; H126 7.61 10.45 16.25; H127 7.31 9.83 17.86; C128 -0.85 8.82 15.55; C129 0.62 8.65 15.80; O130 1.31 9.73 15.84; C131 1.15 7.36 15.90; C132 2.51 7.09 15.76; C133 2.96 5.69 15.49; O134 3.44 7.98 15.77; H135 -1.24 9.65 16.14; H136 -1.00 9.07 14.50; H137 -1.41 7.91 15.76; H138 0.47 6.53 15.85; H139 2.20 4.96 15.74; H140 3.89 5.47 16.02; H141 3.17 5.59 14.41", "the saddle": "Si74 1.21 10.59 12.32; Si81 5.08 12.21 12.73; O98 1.37 11.26 13.79; H102 0.71 10.99 14.55; O105 4.86 11.42 14.15; H109 5.32 10.58 14.23; Cu113 2.69 11.07 15.36; C114 3.72 15.10 15.83; C115 3.62 13.63 16.13; O116 2.73 12.99 15.47; C117 4.49 13.06 17.05; C118 4.51 11.70 17.40; C119 5.49 11.22 18.44; O120 3.78 10.80 16.90; H121 4.00 15.23 14.79; H122 2.75 15.57 15.96; H123 4.46 15.59 16.46; H124 5.20 13.71 17.54; H125 5.95 12.04 18.98; H126 6.27 10.64 17.94; H127 4.98 10.55 19.13; C128 -1.49 9.43 16.84; C129 -0.13 9.56 16.23; O130 0.22 10.72 15.86; C131 0.65 8.39 16.10; C132 1.94 8.23 15.60; C133 2.54 6.85 15.63; O134 2.71 9.13 15.12; H135 -1.67 10.29 17.49; H136 -2.23 9.47 16.04; H137 -1.63 8.50 17.39; H138 0.18 7.48 16.45; H139 1.84 6.10 16.01; H140 3.44 6.86 16.26; H141 2.85 6.55 14.63", "the path's end": "Si74 1.22 10.61 12.38; Si81 5.07 12.23 12.73; O98 1.36 11.21 13.86; H102 0.43 10.76 14.79; O105 4.85 11.43 14.14; H109 5.33 10.60 14.22; Cu113 2.67 11.10 15.25; C114 3.74 15.12 15.80; C115 3.61 13.66 16.08; O116 2.72 13.03 15.40; C117 4.44 13.07 17.04; C118 4.41 11.71 17.38; C119 5.30 11.21 18.48; O120 3.70 10.83 16.82; H121 4.06 15.25 14.76; H122 2.77 15.62 15.89; H123 4.46 15.60 16.45; H124 5.13 13.71 17.56; H125 5.82 12.02 19.00; H126 6.04 10.53 18.05; H127 4.71 10.64 19.19; C128 -1.75 9.14 16.66; C129 -0.42 9.37 16.00; O130 -0.32 10.56 15.52; C131 0.49 8.33 15.96; C132 1.83 8.21 15.54; C133 2.46 6.84 15.63; O134 2.61 9.12 15.12; H135 -2.01 10.02 17.25; H136 -2.51 9.05 15.88; H137 -1.76 8.25 17.28; H138 0.09 7.40 16.36; H139 1.76 6.09 15.99; H140 3.33 6.89 16.28; H141 2.81 6.54 14.64"}, "run_times": ["search for the step's paths with the learned potential PET-MAD and D3(BJ) (141 atoms): 7,830 s on 16 vCPUs (AMD EPYC).", "first guesses at the step's saddles with the learned potential PET-MAD and D3(BJ) (141 atoms): 388 s on 16 vCPUs (Intel Xeon).", "searches for saddles and their ends with a learned potential, and not DFT, 3 runs (141 atoms): 49 to 248 s each on one shared H100.", "turning groups about their bonds, with no energies: 2 s on 4 vCPUs (AMD EPYC).", "relaxations with a learned potential, and not DFT, 2 runs (126 to 141 atoms): 56 to 79 s each on one shared H100.", "checks of the proposed structures with the learned potential PET-MAD and D3(BJ), 2 runs (141 atoms): 117 to 436 s each on 8 vCPUs (AMD EPYC).", "r²SCAN+rVV10 relaxation in our DFT code, with the learned potential PET-MAD choosing the steps, 11 runs (112 to 141 atoms): 40 to 864 s each on 16 vCPUs (AMD EPYC, AMD EPYC 9755, Intel Xeon).", "r²SCAN+rVV10 single point in our DFT code, with a search for lower electronic states, 14 runs (112 to 141 atoms): 43 to 557 s each on 16 vCPUs (AMD EPYC, AMD EPYC 9755, Intel Xeon, Intel Xeon 6975P-C).", "r²SCAN+rVV10 relaxation of a molecule in our DFT code, with the learned potential PET-MAD choosing the steps, 2 runs (29 atoms): 71 to 670 s each on 16 vCPUs (AMD EPYC).", "r²SCAN+rVV10 single point of a molecule in our DFT code, with a search for lower electronic states (29 atoms): 47 s on 16 vCPUs (AMD EPYC).", "r²SCAN+rVV10 search for saddles and their ends in our DFT code, with the learned potential PET-MAD choosing the steps (141 atoms): 2,698 s on 16 vCPUs (AMD EPYC).", "search for the lowest product with the learned potential PET-MAD and D3(BJ) (141 atoms): 915 s on 16 vCPUs (AMD EPYC).", "r²SCAN+rVV10 relaxation of a molecule in our DFT code, with the learned potential PET-MAD choosing the steps, 2 runs (15 atoms): 28 to 30 s each on 8 vCPUs (AMD EPYC).", "r²SCAN+rVV10 single point of a molecule in our DFT code, with a search for lower electronic states, 2 runs (15 atoms): 29 to 31 s each on 8 vCPUs (AMD EPYC).", "rev-vdW-DF2 single point in our DFT code, with a search for lower electronic states, 2 runs (112 to 126 atoms): 34 to 196 s each on 16 vCPUs (AMD EPYC, Intel Xeon).", "RPBE single point in our DFT code, with a search for lower electronic states, 2 runs (112 to 126 atoms): 29 to 67 s each on 16 vCPUs (AMD EPYC).", "HSE06-D3(BJ) single point in our DFT code, with a search for lower electronic states (126 atoms): 19 s on one H100.", "ωB97M-V single point in our DFT code, with a search for lower electronic states (126 atoms): 43 s on one H100.", "rev-vdW-DF2 single point of a molecule in our DFT code, with a search for lower electronic states (29 atoms): 40 s on 16 vCPUs (AMD EPYC).", "RPBE single point of a molecule in our DFT code, with a search for lower electronic states (29 atoms): 27 s on 16 vCPUs (AMD EPYC).", "HSE06-D3(BJ) single point of a molecule in our DFT code, with a search for lower electronic states (29 atoms): 17 s on one H100.", "ωB97M-V single point of a molecule in our DFT code, with a search for lower electronic states (29 atoms): 21 s on one H100.", "rev-vdW-DF2 single point of a molecule in our DFT code, with a search for lower electronic states (15 atoms): 47 s on 8 vCPUs (Intel Xeon).", "RPBE single point of a molecule in our DFT code, with a search for lower electronic states (15 atoms): 29 s on 8 vCPUs (Intel Xeon).", "HSE06-D3(BJ) single point of a molecule in our DFT code, with a search for lower electronic states (15 atoms): 66 s on 8 vCPUs (Intel Xeon).", "ωB97M-V single point of a molecule in our DFT code, with a search for lower electronic states (15 atoms): 154 s on 8 vCPUs (Intel Xeon).", "HSE06-D3(BJ) single point in our DFT code, with a search for lower electronic states (112 atoms): 18 s on one H200.", "ωB97M-V single point in our DFT code, with a search for lower electronic states (112 atoms): 29 s on one H200.", "rev-vdW-DF2 single points on 5 structures in our DFT code, with a search for lower electronic states (141 atoms): 741 s on 16 vCPUs (AMD EPYC 9755).", "RPBE single points on 5 structures in our DFT code, with a search for lower electronic states (141 atoms): 569 s on 16 vCPUs (AMD EPYC 9755).", "HSE06-D3(BJ) single points on 5 structures in our DFT code, with a search for lower electronic states (141 atoms): 2,868 s on 16 vCPUs (AMD EPYC 9755).", "a run of our DFT code that needed more memory (141 atoms): 2,908 s on 16 vCPUs (AMD EPYC 9755).", "ωB97M-V single points on 5 structures in our DFT code, with a search for lower electronic states (141 atoms): 197 s on one H100.", "r²SCAN+rVV10 force constants by finite differences in our DFT code, 7 runs (29 to 141 atoms): 234 to 2,879 s each on 16 vCPUs (AMD EPYC, AMD EPYC 9755, Intel Xeon).", "r²SCAN+rVV10 force constants by finite differences in our DFT code (15 atoms): 200 s on 8 vCPUs (Intel Xeon).", "search for paths from the adsorbed complex with the learned potential PET-MAD and D3(BJ) (141 atoms): 4,698 s on 8 vCPUs (AMD EPYC 9755)."]}